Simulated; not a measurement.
{"property": "charge levels of a point defect", "host": "bulk 2H-WSe₂", "formula": "WSe2", "space_group": "P6_3/mmc", "defect": "a vacancy of W", "symbol": "v_W", "method": "The defects' values and the gaps are calculated by DFT, and not measured. The main ones are the hybrid HSE06's, with r²SCAN's beside them where those were obtained. The program is the DFT code, a plane-wave PAW code, at 420 eV, with one mean-value k-point in each supercell. In every functional the cell is held at the measured lattice, and the host's sites and the distances between them are r²SCAN's. At each charge r²SCAN relaxed many starts in the small cell (sites, bonds made or broken, spins and random moves), and the best of those in the main cell. HSE06 then relaxed the best few at the charges that might be stable, with further starts where a carrier might settle on one atom. Charged cells have Kumagai and Oba's correction (Phys. Rev. B 89, 195205), by our own code, with the static permittivity. Band edges are the perfect crystal's in the same functional, a hybrid's from a coarse mesh plus r²SCAN's change to a fine one, and they aren't shifted to the measured gap. As a check of the size, r²SCAN's lowest structures were relaxed again in the large cell. There is no spin–orbit coupling, dispersion term or vibrational energy. Each run's spin is collinear and fixed. Open shells with no net spin were tried only on dangling bonds in a covalent crystal, or where some moments had turned over by themselves. Holes on separate anions were mostly tried only with parallel spins, so their net spin is undecided.", "known_error": "Against 60 measured levels of pairs, most of them in Si and none a deep one in an oxide, this method's HSE06 missed by 0.09 eV on average and by at most 0.42, so close levels or spins may be in the wrong order, and 14 of the 60 came out metastable or at or beyond a band's edge. Against 18 measured binding energies HSE06 missed by 0.21 eV on average and by at most 0.74, nearly always binding too strongly. Other functionals' values weren't checked against measurements. Levels in wide-gap oxides and nitrides are probably less sure, since they move with the share of exact exchange. The large cell moved about 95% of r²SCAN's levels and bindings by 0.09 eV or less, though it tends to move a layered host's further. Searching 61 defects again, with three times the random moves, found a lower state in HSE06 for 5 of them, by 0.2 to 0.5 eV, and at 7 of 183 stable charges.", "definitions": "Each charge has the lowest sites, shape and spin that were found for it, so a level may join states on unlike sites. Levels are thermodynamic. Stable charges, structures and unlabelled values are HSE06's. A level at or just beyond an edge is of a localised state, and may lie inside the real gap, above all where HSE06's is too narrow. Another functional's values are for the same charges, from its own valence band, and may lie outside its own gap. They're left out where no such state was obtained in it, or its lowest isn't counted. A state isn't counted if a carrier has over 30% of its weight spread on the far half of the atoms, so shallow, hydrogen-like levels are missing, and such a donor or acceptor shows as charged across the gap. Nor is one in which the host breaks down at an extreme charge, by joining its anions with more holes than the parts bring or by further atoms leaving their sites, though most that have a milder charge's shape do count, as do most pairs with v_O at +2. Such states weren't searched in full. A state's energy is its cell's less the perfect cell's, with its electrons exchanged at the valence band's top and no reservoir for its atoms. Its nearest atoms are in Å from its middle. An atom's moment is the spin in its share of the cell, which can be a neighbour's dangling bond's. A small v is a vacancy.", "notes_with_values_in_HSE06_unless_they_name_another_method": ["Some of these results are doubtful; see the notes after them."], "band_gap_eV": {"HSE06": 1.45, "r2SCAN": 1.1}, "stable_charges_in_HSE06": [0, -1, -2, -3], "charge_transition_levels": [{"transition": "(0/-1)", "above_valence_band_eV": {"HSE06": 0.46, "r2SCAN": 0.32, "r2SCAN_in_the_large_cell": 0.32}, "below_conduction_band_in_HSE06_eV": 0.99}, {"transition": "(-1/-2)", "above_valence_band_eV": {"HSE06": 0.92, "r2SCAN": 0.73, "r2SCAN_in_the_large_cell": 0.69}, "below_conduction_band_in_HSE06_eV": 0.52}, {"transition": "(-2/-3)", "above_valence_band_eV": {"HSE06": 1.39, "r2SCAN": 1.19, "r2SCAN_in_the_large_cell": 1.12}, "below_conduction_band_in_HSE06_eV": 0.05}], "levels_at_or_just_beyond_an_edge_in_HSE06": [{"transition": "(+1/0)", "above_valence_band_eV": {"HSE06": -0.01, "r2SCAN": -0.21, "r2SCAN_in_the_large_cell": -0.17}, "below_conduction_band_in_HSE06_eV": 1.45}], "states": [{"method": "HSE06", "charge": 2, "stable_for_fermi_levels_eV": null, "net_spin_μB": 2, "structure": "A 6-fold site of W is empty. Its largest moments, in μB, are 0.37 on Se, 0.37 on Se, 0.35 on Se, 0.34 on Se, 0.33 on Se and 0.33 on Se.", "energy_eV": {"HSE06": 10392.226}, "of_which_Kumagai_Oba_correction_eV": 0.107}, {"method": "HSE06", "charge": 1, "stable_for_fermi_levels_eV": null, "net_spin_μB": 3, "structure": "A 6-fold site of W is empty. Its largest moments, in μB, are 0.38 on Se, 0.37 on Se, 0.37 on Se, 0.36 on Se, 0.36 on Se and 0.34 on Se.", "energy_eV": {"HSE06": 10391.803}, "of_which_Kumagai_Oba_correction_eV": -0.068}, {"method": "HSE06", "charge": 0, "stable_for_fermi_levels_eV": [0.0, 0.46], "net_spin_μB": 0, "structure": "A 6-fold site of W is empty.", "energy_eV": {"HSE06": 10391.797}, "of_which_Kumagai_Oba_correction_eV": 0, "nearest_atoms": ["Se -1.67 0.89 1.58", "Se -0.06 -1.90 -1.59", "Se 1.71 0.93 -1.62", "Se 0.05 -1.93 1.65", "Se -1.65 1.01 -1.65", "Se 1.67 1.02 1.63", "W -1.71 2.84 -0.06", "W 1.60 -2.90 0.06", "W -1.61 -2.91 -0.04", "W -3.32 0.06 0.03", "W 3.34 0.07 -0.03", "W 1.73 2.85 0.03"], "next_state_found": {"method": "HSE06", "higher_by_eV": {"HSE06": 0.02}, "net_spin_μB": 2, "structure": "A 6-fold site of W is empty. Its largest moments, in μB, are 0.38 on Se, 0.33 on Se, 0.33 on W, 0.32 on W, 0.23 on Se and 0.18 on Se."}}, {"method": "HSE06", "charge": -1, "stable_for_fermi_levels_eV": [0.46, 0.92], "net_spin_μB": 3, "structure": "A 6-fold site of W is empty. Its largest moments, in μB, are 0.45 on Se, 0.45 on Se, 0.38 on W, 0.38 on W, 0.30 on W and 0.30 on W.", "energy_eV": {"HSE06": 10392.259}, "of_which_Kumagai_Oba_correction_eV": 0.324, "nearest_atoms": ["Se 0.01 -1.79 1.55", "Se 0.01 -1.79 -1.55", "Se -1.70 0.94 1.62", "Se 1.71 0.93 -1.62", "Se -1.70 0.94 -1.63", "Se 1.72 0.94 1.63", "W -1.74 2.80 0.00", "W 1.75 2.80 0.00", "W -1.66 -2.86 0.00", "W 1.66 -2.87 0.00", "W -3.36 0.03 0.00", "W 3.38 0.01 0.00"], "next_state_found": {"method": "HSE06", "higher_by_eV": {"HSE06": 0.0}, "net_spin_μB": 1, "structure": "A 6-fold site of W is empty. Its largest moments, in μB, are 0.30 on W, 0.27 on W, 0.19 on W, 0.14 on W and 0.10 on Se."}}, {"method": "HSE06", "charge": -2, "stable_for_fermi_levels_eV": [0.92, 1.39], "net_spin_μB": 2, "structure": "A 6-fold site of W is empty. Its largest moments, in μB, are 0.32 on W, 0.31 on W, 0.27 on W, 0.27 on W, 0.24 on W and 0.24 on W.", "energy_eV": {"HSE06": 10393.184}, "of_which_Kumagai_Oba_correction_eV": 0.914, "nearest_atoms": ["Se 0.00 -1.92 -1.59", "Se -1.66 0.96 1.61", "Se 1.70 0.98 1.62", "Se 1.70 0.99 -1.63", "Se -1.70 0.98 -1.66", "Se 0.00 -1.97 1.66", "W -1.71 2.84 -0.01", "W -3.32 0.07 0.00", "W 1.60 -2.91 0.01", "W -1.60 -2.91 0.01", "W 3.34 0.08 0.00", "W 1.74 2.86 -0.01"], "next_state_found": {"method": "HSE06", "higher_by_eV": {"HSE06": 0.0}, "net_spin_μB": 0, "structure": "A 6-fold site of W is empty. Its largest moments, in μB, are 0.37 on W, -0.35 on W, -0.19 on W, 0.16 on W, 0.13 on W and -0.12 on W. With opposed moments it may be a broken-symmetry stand-in, in which case the true spin state and the gaps to other spins may differ."}}, {"method": "HSE06", "charge": -3, "stable_for_fermi_levels_eV": [1.39, 1.45], "net_spin_μB": 1, "structure": "A 6-fold site of W is empty. Its largest moments, in μB, are 0.43 on W, 0.35 on W, -0.22 on W, 0.21 on W, -0.16 on W and 0.12 on Se.", "energy_eV": {"HSE06": 10394.577}, "of_which_Kumagai_Oba_correction_eV": 1.743, "nearest_atoms": ["Se 0.01 -1.87 -1.59", "Se 0.01 -1.91 1.64", "Se 1.69 0.96 -1.61", "Se -1.69 0.98 1.60", "Se 1.69 0.96 1.62", "Se -1.73 1.00 -1.65", "W 1.66 -2.85 0.01", "W -1.58 -2.90 0.00", "W 1.78 2.82 0.00", "W 3.34 -0.01 0.00", "W -1.77 2.85 -0.01", "W -3.36 0.07 -0.01"], "next_state_found": {"method": "HSE06", "higher_by_eV": {"HSE06": 0.02}, "net_spin_μB": 3, "structure": "A 6-fold site of W is empty. Its largest moments, in μB, are 0.39 on W, 0.39 on W, 0.38 on W, 0.38 on W, 0.38 on W and 0.38 on W."}}, {"method": "HSE06", "charge": -4, "stable_for_fermi_levels_eV": null, "net_spin_μB": 0, "structure": "A 6-fold site of W is empty. Its largest moments, in μB, are 0.41 on W, -0.40 on W, 0.29 on W, -0.21 on W and -0.17 on W. With opposed moments it may be a broken-symmetry stand-in, in which case the true spin state and the gaps to other spins may differ.", "energy_eV": {"HSE06": 10396.447}, "of_which_Kumagai_Oba_correction_eV": 2.806}, {"method": "HSE06", "charge": -5, "stable_for_fermi_levels_eV": null, "net_spin_μB": 1, "structure": "A 6-fold site of W is empty. Its largest moments, in μB, are 0.30 on W, 0.29 on W, 0.14 on W and 0.10 on W.", "energy_eV": {"HSE06": 10398.741}, "of_which_Kumagai_Oba_correction_eV": 4.029}], "search": {"charges_tried": [-6, -5, -4, -3, -2, -1, 0, 1, 2], "r2SCAN_relaxations_in_the_small_cell": 458, "r2SCAN_relaxations_in_the_main_cell": 37, "HSE06_relaxations": 22}, "host_crystal": {"lattice": "measured (Schutte et al., Journal of Solid State Chemistry, 1987, doi:10.1016/0022-4596(87)90057-0), with the atoms relaxed in r²SCAN", "primitive_cell_Å": ["3.2820 0.0000 0.0000", "-1.6410 2.8423 0.0000", "0.0000 0.0000 12.9600"], "atoms_Å": ["W 0.0000 1.8949 3.2400", "W 1.6410 0.9474 9.7200", "Se 0.0000 1.8949 8.0526", "Se 1.6410 0.9474 4.9074", "Se 1.6410 0.9474 1.5726", "Se 0.0000 1.8949 11.3874"], "static_permittivity_in_r2SCAN_xx_yy_zz": [14.7, 14.7, 6.8], "supercells": {"small": {"atoms": 72, "nearest_image_Å": 11.4}, "main": {"atoms": 120, "nearest_image_Å": 13.1, "matrix": [[0, -4, 0], [1, 0, 1], [-5, -3, 0]], "k_point": [0.23, 0.27, 0.25]}, "large": {"atoms": 240, "nearest_image_Å": 18.3}}}, "notes_on_the_results": {"notes_with_values_in_HSE06_unless_they_name_another_method": ["v_W(+1) has another spin within 0.1 eV, so its spin is undecided.", "v_W(0) has another spin within 0.1 eV, so its spin is undecided.", "v_W(-1) has another spin within 0.1 eV, so its spin is undecided.", "v_W(-2) has another spin within 0.1 eV, so its spin is undecided.", "v_W(-3) has another spin within 0.1 eV, so its spin is undecided."]}, "run_times": ["search of many r²SCAN relaxations, four at a time, in the small cell, 9 runs (71 atoms): 1,022 to 4,009 s each on 16 vCPUs (AMD EPYC).", "r²SCAN relaxation, in the main cell, 38 runs: 88 to 866 s each on 8 vCPUs (AMD EPYC).", "HSE06 band edges, in the primitive cell (6 atoms): 15 s on 32 vCPUs (AMD EPYC).", "r²SCAN band edges, in the primitive cell, 2 runs (6 atoms): 6 to 10 s each on 32 vCPUs (AMD EPYC).", "HSE06 relaxation, in the main cell, 23 runs: 8 to 60 s each on one H100.", "r²SCAN relaxation, in the large cell, 8 runs: 6 to 22 s each on one H100."]}